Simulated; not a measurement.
{"formula": "FeTe2O5Br", "space_group": "P2_1/c", "property": "relaxed structure and ground state", "method": {"name": "PBE+U (U = 3.5 eV on Fe)", "program": "dft", "in_general": "The crystal is relaxed with density functional theory in a plane-wave PAW code, using PBE+U, with spin. That is PBE, a GGA functional, with Dudarev's U of 2.4 eV on V, 2.8 eV on Cr, 3.9 eV on Mn, 3.5 eV on Fe, 3.32 eV on Co, 6.2 eV on Ni, 4.38 eV on Mo and 6.2 eV on W. DFT starts from a learned potential's guess (PET-MAD or PET-OMat) where that lies near the starting structure, and from the starting structure too where the guess goes far. A few collinear magnetic orders are tried wherever a moment survives, and the relaxation keeps the starting symmetry unless such an order, or an order of the orbitals, lowers it. All this is at 0 K, for perfectly ordered crystals, without zero-point energy, spin–orbit coupling or long-range dispersion forces. Each U acts on the metal's d orbitals, made orthogonal to its neighbours' orbitals. The values are those that Wang et al. use (2021, Sci. Rep. 11, 15496), but we refitted V's, Cr's and Fe's to measured enthalpies, since theirs act on other orbitals and are too strong on these. With a U the d electrons can settle in several states. So where a magnetic ion's electrons have a choice of orbitals, or a magnet has little or no gap, the DFT code searches for the lowest state within the cell. Where its orbitals have less symmetry than the crystal, the atoms are free to follow.", "caveats": ["The reference energies of O₂, F₂, Cl₂ and each metal with a U, and most values of U, were fitted to measured formation enthalpies, which may have included this crystal's."]}, "structure": {"cell": {"a": 13.668, "b": 6.707, "c": 14.687, "beta": 108.23}, "sites": [["Fe", "4e", 0.0615, 0.2038, 0.1454], ["Fe", "4e", 0.1177, 0.0026, 0.4768], ["Te", "4e", 0.1098, 0.6866, 0.2122], ["Te", "4e", 0.1942, 0.518, 0.5202], ["Te", "4e", 0.277, 0.2129, 0.36], ["Te", "4e", 0.364, 0.0271, 0.6351], ["Br", "4e", 0.3842, 0.6316, 0.778], ["Br", "4e", 0.4354, 0.7281, 0.0417], ["O", "4e", 0.008, 0.2368, 0.2518], ["O", "4e", 0.0365, 0.5101, 0.1039], ["O", "4e", 0.0879, 0.7039, 0.4504], ["O", "4e", 0.0981, 0.5774, 0.6367], ["O", "4e", 0.1116, 0.2151, 0.0216], ["O", "4e", 0.1859, 0.0178, 0.3806], ["O", "4e", 0.206, 0.2255, 0.7285], ["O", "4e", 0.2078, 0.0489, 0.8938], ["O", "4e", 0.2292, 0.5917, 0.0905], ["O", "4e", 0.3368, 0.2335, 0.5451]], "relaxed_in": "PBE+U (U = 3.5 eV on Fe)", "starting_structure": "a measured one from the Crystallography Open Database", "before_relaxation": {"space_group": "P2_1/c", "cell": {"a": 13.396, "b": 6.597, "c": 14.29, "beta": 108.12}, "sites": [["Fe", "4e", 0.0621, 0.2052, 0.1437], ["Fe", "4e", 0.1178, 0.0015, 0.4757], ["Te", "4e", 0.1083, 0.6904, 0.2137], ["Te", "4e", 0.197, 0.5167, 0.5191], ["Te", "4e", 0.2802, 0.2119, 0.3582], ["Te", "4e", 0.3624, 0.0342, 0.6384], ["Br", "4e", 0.3824, 0.6451, 0.7782], ["Br", "4e", 0.4348, 0.7174, 0.0434], ["O", "4e", 0.0119, 0.2437, 0.2538], ["O", "4e", 0.037, 0.5127, 0.1031], ["O", "4e", 0.089, 0.7015, 0.4479], ["O", "4e", 0.0973, 0.5774, 0.6362], ["O", "4e", 0.111, 0.2134, 0.0186], ["O", "4e", 0.1872, 0.0172, 0.3778], ["O", "4e", 0.2097, 0.2294, 0.7245], ["O", "4e", 0.2108, 0.0527, 0.8921], ["O", "4e", 0.2281, 0.5882, 0.0908], ["O", "4e", 0.3348, 0.2381, 0.545]]}}, "values": {"volume_Å3_per_atom": 17.76, "density_g_per_cm3": 4.89, "formation_energy_eV_per_atom": -1.284, "band_gap_eV": 1.64, "least_direct_gap_eV": 1.64, "magnetic_order": "antiferromagnetic", "net_spin_moment_μB_per_formula_unit": 0.0, "largest_atomic_spin_moment_μB": 3.84}, "measured": ["Measured at 291 K: a = 13.396 Å, b = 6.597 Å, c = 14.290 Å and β = 108.12° (Becker et al., Journal of the American Chemical Society, 2006; COD 4101394). The relaxed volume is 6.5% larger. In the measured cell, the relaxed fractional coordinates put every atom within 0.10 Å of its measured place."], "notes_on_the_results": {"notes": ["Relaxed FeTe₂O₅Br: space group P2_1/c, 72 atoms in the primitive cell, 17.76 Å³ per atom, 4.89 g/cm³", "Neighbours: Fe1 has 6 O at 1.93 to 2.14 Å [FeO₆ octahedron, uneven bonds, angles 77 to 109°]. Fe2 has 6 O (5 at 1.92 to 2.07 and 1 at 2.45 Å) [FeO₆ octahedron, uneven bonds, angles 73 to 106°]. Te1 has 3 O (1 at 1.88, 1 at 1.91 and 1 at 1.99 Å) [TeO₃ trigonal pyramid]. Te2 has 3 O (1 at 1.93, 1 at 1.95 and 1 at 1.97 Å) [TeO₃ trigonal pyramid]. Te3 has 3 O (1 at 1.90, 1 at 1.91 and 1 at 2.00 Å) and 1 Br at 3.17 Å [TeO₃ trigonal pyramid]. Te4 has 2 O at 1.87 and 1.92 Å (96° apart) and 1 Br at 2.57 Å [TeO₂Br trigonal pyramid]. Br1 has 1 Te at 3.17 Å. Br2 has 1 Te at 2.57 Å. O1, O4, O6, O7 and O9 have 1 Te at 1.88 to 1.92 Å and 1 Fe at 1.92 to 2.03 Å (Te–O–Fe 124 to 141°). O2 has 1 Te at 1.99 Å and 3 Fe (1 at 2.07, 1 at 2.14 and 1 at 2.45 Å). O3 and O5 have 1 Te at 1.93 to 1.95 Å and 2 Fe at 2.01 to 2.14 Å. O8 has 2 Te at 1.97 and 2.00 Å (127° apart). O10 has 1 Te at 1.87 Å. The shortest Fe–Fe distance is 3.24 Å.", "The strongest bonds, judged by their lengths, form layers, and the shortest contact between those is Te–Br at 3.35 Å.", "Formation energy: −1.284 eV per atom, from Fe's fitted energy, trigonal Te (space group P3_121), solid Br₂ (space group Cmce) and O₂'s fitted energy.", "Magnetism: antiferromagnetic, with no net moment. Spins are opposed in all of the Fe1–Fe2 pairs at 3.24 Å and in all at 3.43 Å. The moments within atomic spheres, whose radii are about 0.4 of each atom's shortest bond and so grow with it, are Fe1 ±3.84, Fe2 ±3.81, O1 ±0.11, O2 ±0.03, O4 ±0.09, O6 ±0.14, O7 ±0.09, O9 ±0.10 μB.", "This is the lowest state found from 54 collinear starts. On the structure relaxed from parallel spins, rougher runs with fewer k-points give the states these energies in meV per Fe, by the share of pairs that are opposed: this order (all of Fe1–Fe2 at 3.22 Å, half at 4.88 Å and none of Fe2–Fe2 at 10.27 Å), −29; all of Fe1–Fe2 at 3.22 Å, all at 4.88 Å and all of Fe2–Fe2 at 10.27 Å, −28; all of Fe1–Fe2 at 3.22 Å, all at 4.88 Å and none of Fe2–Fe2 at 10.27 Å, −27; parallel, 0. With each relaxed and with the full k-points, this state lies 31 meV per Fe below parallel spins. The list leaves out further states, from −25 up.", "Occupations of the d shells' natural orbitals, out of 1 for each spin, with U = 3.5 eV on Fe: Fe1, majority 1.00 × 3, 0.99 × 2 and minority 0.27, 0.25, 0.12, 0.11, 0.09; Fe2, majority 1.00 × 3, 0.99 × 2 and minority 0.27, 0.24, 0.14, 0.10, 0.09.", "Band gap (PBE+U): 1.64 eV, direct. That is in the zone of the magnetic cell, which is twice as large as the crystal's primitive cell and folds its bands."]}, "run_times": {"this_calculation": ["The learned potential PET-OMat, first guess at the structure, which DFT may not use (72 atoms): 17 s on 4 vCPUs (AMD EPYC).", "PBE+U single point, 57 runs: from 11 s (72 atoms, 9 k-points, light settings) to 2.3 min (144 atoms, 4 k-points, spin-polarised, light settings) on 16 vCPUs, summing to 43 min.", "PBE+U relaxation, 6 runs (spin-polarised): from 76 s (72 atoms, 48 k-points, 2 steps) to 8.2 min (144 atoms, 24 k-points, 2 steps) on 16 vCPUs, summing to 25 min.", "PBE+U single point with band energies, 2 runs (144 atoms, 24 k-points, spin-polarised): 16 min (bands at 42 k-points) and 32 min (bands at 66 k-points) on 16 vCPUs.", "Together these used 31 vCPU-hours."]}}